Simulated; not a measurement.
{"formula": "CaRhZn4", "space_group": "F-43m", "property": "optical response and colour of a metal", "method": {"name": "r²SCAN", "program": "dft", "known_error": "In our tests on 21 metals, its reflectance near 633 nm missed the measured one by 4 percentage points in the median, but by 19 to 28 in copper, TiN and AuAl₂, and in an earlier test by 38 in VN."}, "notes": ["The spectrum is that of independent particles, without local fields or spin–orbit coupling. The free electrons' damping isn't calculated, but taken as 0.1 eV. The transitions between bands are smeared by 0.1 eV, and their lifetimes, which would smooth peaks and dips, are left out.", "A reflectance is a flat surface's at normal incidence, and the colour is that of its mirror reflection in daylight. They and ε are means over polarisations. The film is free-standing and has that mean ε, and the sunlight is AM1.5G. The sphere is far smaller than the wavelength, and a value for a range is a mean over photon energy.", "The lowest plasmon is taken as the first energy at which ε₁ rises through zero with an ε₂ under 2, or under 5 if that zero is sharp. The strongest peak of energy loss can lie far higher. Over 8 eV ε₁ often grazes zero, so the plasmon can be many eV wide, and another zero could have counted. Its energy hasn't been tested against measurement."], "values": {"unscreened_plasma_energy_of_free_electrons_eV": 4.19, "lowest_plasmon_eV": 12.82, "interband_onset_eV": null, "reflectance_percent": {"450 nm": 55, "550 nm": 58, "633 nm": 57, "650 nm": 55}, "permittivity_at_633_nm": {"ε1": 14, "ε2": 32}, "interband_ε2": {"0.5 eV": 52, "0.75 eV": 16, "1 eV": 8.4, "1.25 eV": 3.7, "1.5 eV": 8.5, "2 eV": 33, "3 eV": 11, "5 eV": 9.4}, "colour_CIELAB": {"L*": 80, "a*": 0, "b*": 4, "C*": 4}, "sunlight_absorbed_by_an_opaque_piece_percent": 47, "daylight_through_a_10_nm_film_percent": 17, "absorption_of_a_small_sphere_in_water_um2_per_um3": {"400 to 700 nm": 14, "700 to 1350 nm": 6.6}, "mean_interband_ε2_from_800_to_2500_nm": 13}, "structure": {"cell": {"a": 7.199}, "sites": [["Ca", "4a", 0, 0, 0], ["Rh", "4c", 0.25, 0.25, 0.25], ["Zn", "16e", 0.6236, 0.6236, 0.6236]], "relaxed_in": "r²SCAN", "starting_structure": "a calculated one from the Alexandria database"}, "ground_state": {"method": "r²SCAN", "program": "dft", "energy_above_hull_meV_per_atom": 80, "magnetic_order": "none"}, "notes_on_the_results": {"notes": ["The mean ε₁ first rises through zero at 1.17 eV, but with an ε₂ of 5.2 that is too damped to count as a plasmon. The lowest zero that is sharp, or has little loss, is the plasmon at 12.82 eV.", "Up to 8 eV, the mean ε₂ of the transitions between bands has local peaks of 34 at 2.0 eV, 18 at 3.5 eV and 2.8 at 7.1 eV. It is already over 1 at 0.3 eV, the lowest energy that is looked at, so no onset is given. A clear window, in which it stays under 1 just above the plasmon, is looked for only where the plasmon lies under 5 eV.", "Between 0.5 and 5 eV, a small sphere of it in water absorbs with its most prominent peak at 1.14 eV, where its cross-section for each volume is 20 μm² per μm³ and ε is −2.1 + 5.9i. By 5 eV that cross-section has risen further, to 54. The sphere's plasmon needs ε₁ near −3.5 and a small ε₂."]}, "run_times": {"this_property": ["r²SCAN single point with independent-particle optics (6 atoms, 9×9×9 k-mesh, 77 bands, k·p interpolation between the k-points): 32 s on 4 vCPUs (Intel Xeon)."]}}